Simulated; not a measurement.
{"formula": "SnGe3", "space_group": "P-4m2", "property": "dilute substitutional solute", "of": {"solute": "Ga"}, "method": {"name": "r²SCAN supercell, relaxed in a fixed cell and corrected for its strain", "program": "dft", "known_error": "In pure non-magnetic metals, plain r²SCAN missed 22 measured heats of solution by 0.13 eV on average and up to 0.5, 32 changes of volume by 0.6 Å³ and up to 3.8, with transition metals' the worst, and 18 bindings with a vacancy by 0.07 eV and up to 0.2, and all three heats at saturation were 0.3 to 0.7 eV too high; no compound was checked."}, "notes": ["One atom of Ga took the place of one of Ge or Sn in a supercell of 48 atoms that repeats every 11.1 Å, and the atoms were relaxed in the fixed cell. Each of three unlike sites was calculated.", "No site between the atoms was calculated. Each relaxation kept its starting symmetry, so a lower form with less would have been missed. Zero-point motion and the entropy of vibrations are left out.", "An element's sites are numbered in the order in which the structure lists them.", "The values leave out spin–orbit coupling.", "The remaining notes are on the crystal's structure and ground state.", "r²SCAN puts grey tin, the reference for Sn, about 0.1 eV per atom too far below white tin, the metal (against the real difference in Mehl et al., arXiv:2010.07168). So a metal's formation energy can be about 0.1 eV too high for each Sn atom, as our fit to measured intermetallics also finds, with a wide scatter. That changes its energy above the hull only where elemental Sn is a competing phase."], "caution": "Some of these results are doubtful; see the notes after them.", "values": {"replaces": "Ge", "site": ["Ge", "1c", 0.5, 0.5, 0.5], "heat_of_solution_from_its_element_eV": -0.15, "chemical_potential_of_the_replaced_atom_for_that_heat_from_its_element_eV": 0.0, "heat_of_solution_at_saturation_eV": -0.15, "change_of_volume_Å3_per_solute_atom": -0.9}, "structure": {"cell": {"a": 4.17, "c": 5.929}, "sites": [["Sn", "1a", 0, 0, 0], ["Ge", "1c", 0.5, 0.5, 0.5], ["Ge", "2g", 0, 0.5, 0.2675]], "relaxed_in": "r²SCAN", "starting_structure": "an ordered model of a disordered alloy, made by putting other elements into a structure from the Materials Project or the Crystallography Open Database and relaxing it with the learned potential PET-OMat"}, "ground_state": {"method": "r²SCAN", "program": "dft", "energy_above_hull_meV_per_atom": 48, "magnetic_order": "none"}, "notes_on_the_results": {"notes": ["Its heat of solution on Ge1 is −0.15 eV, counted from α-Ga (space group Cmce), so dissolving it gives off heat. That is for the growth of the host that favours the solute most, with a chemical potential, counted from the element at 0 K, of 0.00 eV for Ge, in equilibrium with elemental Sn. It would be −0.14 eV on Sn and 0.03 eV on Ge2, in the growth that favours each. None of the compounds of Ga that were calculated would form first in that growth, so the heat at saturation is the same. With little or no cost even then, it may dissolve far beyond the dilute limit, or form a compound that isn't listed. The host lies 48 meV per atom above its competing phases, which set the chemical potentials. Its own atoms' are on average that much higher, and one element's may be several times that, which would shift the heats.", "Relaxing moves the nearest atoms: 4 Ge by 0.02 Å inwards on average. By the cell's stress and the host's bulk modulus, each atom of Ga would shrink the crystal by 0.9 Å³, or 3% of a mean atom's volume. No moment was put on the solute.", "Only the neutral solute was calculated. The host's bands only touch or overlap slightly, so the real crystal may have a gap, and a charged solute may then cost less.", "The remaining notes are on the crystal's structure and ground state.", "The ground state's bands, in r²SCAN, touch or overlap only slightly, and that functional can close a real gap."]}, "run_times": {"this_property": ["Choice of a supercell: 2 s on 16 vCPUs (AMD EPYC).", "r²SCAN single point (4 atoms, 1,680 k-points): 70 s on 4 vCPUs (AMD EPYC).", "r²SCAN single point, 5 runs: from 23 s (4 atoms, 1,680 k-points) to 5.2 min (48 atoms, 140 k-points) on 16 vCPUs (AMD EPYC), summing to 16 min.", "r²SCAN relaxation in a fixed cell, 6 runs (48 atoms, 12 k-points): from 42 s (4 steps) to 64 s (5 steps) on 16 vCPUs (AMD EPYC), summing to 4.8 min.", "Together these used 5.7 vCPU-hours.", "Its runs, timed or not, include those on the perfect crystal, but not any shared ones behind its elements' energies and its competing phases."]}}